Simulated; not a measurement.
{"material": "amorphous Ti₂₉Te₇₁ oxide", "family": "optical oxide films and glasses", "design": {"base": "Te", "second": "Ti", "second_percent": 29, "third": null, "third_percent": 0, "fourth": null, "fourth_percent": 0}, "nominal_atomic_percent": {"O": 66.67, "Te": 23.67, "Ti": 9.67}, "method": "One cell of this glass, which learned potentials quenched from the melt and DFT then relaxed. One cell's values scatter about the glass's. Springs kept the hot anions from pairing. So fast a quench leaves more disorder than a real glass has, and the composition may really crystallise or unmix. VASP then calculated the cells in r²SCAN+rVV10 at one k-point, without spin. A cell counts as relaxed if no force is over 0.15 eV/Å. A learned potential proposes how the ions follow a strain or a field, and directions in which it slides are pinned. That can leave one cell's modulus a fifth too high. The moduli are Voigt's averages, an upper bound. Neighbours are counted within 1.32 times the cation's usual distance to its three nearest anions, and their means are over the cations. The mean bond length averages each kind of bond's median. The formation energy is from the elements' crystals and molecules, whose runs had their own cutoff and k-meshes, with no correction. The electrons' responses are plain r²SCAN's. The spectrum is of independent electrons on a finer mesh, with the empty bands raised by HSE06's shift. Tauc's line is fitted where α is 30,000 to 200,000 per cm, and no gap is given where it ends well below the cells' lowest transitions. The index is at 633 nm, from ε∞ in a finite field, with that spectrum's dispersion.", "check_against_measurements": {"summary": "Against measurements on dense films and bulk glasses of oxides and oxynitrides, this method's mean error, and its root-mean-square error in a change, were: density 1% low and 5% (45 cases); Young's modulus 18% low and 21% (29 cases); index 1% high and 3% (34 cases); dielectric constant κ 3% low and 37% (76 cases); Tauc gap 13% low and 23% (31 cases, and 1 with no value). Over amorphous materials of all sorts, they were 1% high and 2% for 50 bond lengths, and 1% high and 13% for 53 coordination numbers. No formation energy or thermal conductivity was compared.", "properties": {"density": {"bar": "met", "least_change_taken_as_resolved": "12%"}, "Young's modulus": {"bar": "missed, with an error in a change of 21% (23% among films), against a bar of 11% and 64% for predicting no change", "least_change_taken_as_resolved": "26%"}, "refractive index": {"bar": "missed, with an error in a change of 4.1% among films, against a bar of 3.5% and 19% for predicting no change", "least_change_taken_as_resolved": "7%"}, "dielectric constant κ": {"bar": "missed, with an error in a change of 37% (45% among films), against a bar of 15% and 90% for predicting no change", "least_change_taken_as_resolved": "57%"}, "Tauc gap": {"bar": "missed, with an error in a change of 23%, against a bar of 9% and 39% for predicting no change", "least_change_taken_as_resolved": "26%"}, "mean bond length": {"bar": "missed, with an error in a change of 2.7% among films, against a bar of 2% and 22% for predicting no change", "least_change_taken_as_resolved": "4%"}, "mean coordination number": {"bar": "missed, with an error in a change of 13% (15% among films), against a bar of 10% and 69% for predicting no change", "least_change_taken_as_resolved": "17%"}}}, "atoms_in_the_cell": {"O": 68, "Te": 24, "Ti": 10}, "density_g_per_cm3": 5.145, "youngs_modulus_gpa": 59.068, "mean_coordination": 4.441, "mean_bond_length_angstrom": 1.943, "formation_energy_ev_per_atom": -1.742, "bulk_modulus_gpa": 41.15, "shear_modulus_gpa": 23.426, "failures": [], "structure_from_the_learned_potential": {"cubic_cell_side_angstrom": 11.374, "positions_angstrom": {"O": [[2.794, 10.673, 0.191], [2.77, 11.335, 8.757], [2.047, 5.994, 6.828], [11.188, 3.075, 1.831], [0.381, 7.793, 8.588], [9.258, 7.008, 7.253], [0.658, 9.463, 1.414], [9.112, 2.621, 0.162], [1.576, 3.723, 7.742], [7.126, 0.618, 3.248], [10.958, 4.984, 5.665], [9.488, 2.192, 4.882], [4.239, 4.995, 8.205], [2.093, 5.155, 1.178], [9.767, 7.721, 10.476], [5.724, 3.985, 10.293], [10.485, 5.382, 9.019], [10.522, 2.517, 7.617], [7.046, 8.343, 3.883], [7.423, 6.268, 10.437], [5.294, 2.609, 4.931], [2.589, 8.055, 9.769], [10.051, 4.745, 3.352], [4.416, 6.265, 10.862], [3.801, 9.421, 7.961], [10.247, 5.279, 0.324], [8.412, 9.993, 8.529], [4.271, 0.641, 3.409], [10.413, 0.531, 2.943], [0.945, 2.557, 5.484], [0.171, 7.764, 5.43], [8.595, 3.558, 9.165], [5.807, 5.875, 3.479], [6.175, 7.542, 1.205], [2.428, 3.753, 10.196], [3.71, 8.819, 5.366], [7.59, 4.327, 4.487], [9.239, 9.437, 1.519], [2.036, 8.076, 3.361], [9.217, 6.932, 4.503], [5.174, 2.546, 7.673], [1.568, 10.46, 4.227], [5.308, 7.519, 8.923], [6.161, 8.87, 6.594], [5.847, 11.216, 7.874], [3.18, 8.028, 1.047], [7.925, 5.137, 1.71], [7.946, 0.445, 6.256], [7.565, 8.964, 10.835], [6.41, 2.053, 0.627], [4.613, 1.406, 9.858], [7.583, 0.162, 10.819], [0.229, 0.613, 0.605], [1.395, 5.34, 4.033], [10.897, 7.275, 2.524], [5.447, 9.848, 2.435], [6.861, 5.45, 8.044], [8.477, 9.218, 5.877], [3.533, 0.97, 6.256], [3.552, 3.884, 2.883], [10.782, 0.13, 6.036], [8.307, 2.8, 2.461], [0.736, 10.358, 9.771], [1.339, 9.446, 6.92], [9.758, 0.803, 9.437], [2.363, 2.147, 0.976], [8.756, 4.34, 6.671], [3.327, 3.891, 5.75]], "Te": [[10.703, 8.405, 7.111], [2.505, 9.533, 2.043], [5.148, 3.967, 6.472], [10.158, 2.608, 9.666], [0.534, 1.433, 6.94], [8.136, 7.425, 0.427], [4.278, 8.162, 10.649], [5.742, 10.944, 3.936], [2.868, 5.66, 2.883], [10.613, 9.19, 2.699], [11.173, 6.484, 10.378], [2.394, 5.162, 8.706], [0.615, 1.456, 2.282], [1.711, 0.468, 10.566], [6.317, 2.217, 9.992], [7.777, 7.471, 5.592], [3.31, 3.678, 0.518], [5.489, 7.763, 2.925], [9.278, 0.326, 4.804], [6.702, 4.193, 2.817], [8.968, 10.331, 10.325], [8.078, 1.244, 1.263], [4.52, 7.995, 7.007], [3.463, 2.023, 4.628]], "Ti": [[9.612, 4.082, 1.516], [5.865, 5.742, 9.594], [8.691, 5.21, 8.174], [7.318, 10.365, 7.154], [4.314, 0.742, 7.992], [1.364, 4.562, 5.983], [1.869, 9.009, 5.059], [9.343, 3.955, 5.004], [10.871, 6.257, 4.079], [1.959, 9.458, 8.649]]}}, "structure_relaxed_by_dft": {"cubic_cell_side_angstrom": 11.432, "positions_angstrom": {"O": [[2.805, 10.67, 11.432], [2.666, 0.077, 8.854], [2.034, 5.96, 6.851], [11.183, 3.022, 1.616], [0.323, 7.688, 8.606], [9.281, 7.07, 7.266], [0.761, 9.179, 1.181], [9.043, 2.829, 0.092], [1.496, 3.747, 7.86], [7.188, 0.581, 3.057], [10.992, 4.988, 5.694], [9.434, 2.225, 4.984], [4.223, 5.01, 8.232], [2.125, 5.066, 1.199], [9.749, 7.745, 10.457], [5.727, 3.961, 10.301], [10.446, 5.39, 9.086], [10.504, 2.426, 7.699], [7.056, 8.294, 3.89], [7.384, 6.297, 10.523], [5.267, 2.529, 5.041], [2.703, 8.163, 9.749], [10.116, 4.736, 3.359], [4.459, 6.341, 10.897], [3.936, 9.713, 8.057], [10.265, 5.401, 0.34], [8.586, 10.15, 8.539], [4.353, 0.654, 3.451], [10.529, 0.702, 3.095], [0.88, 2.539, 5.588], [0.166, 7.806, 5.473], [8.601, 3.55, 9.085], [5.691, 5.835, 3.229], [6.226, 7.681, 1.192], [2.501, 3.76, 10.232], [3.793, 9.081, 5.441], [7.531, 4.393, 4.433], [9.387, 9.322, 1.502], [2.037, 8.423, 3.406], [9.241, 6.9, 4.535], [5.125, 2.487, 7.792], [1.728, 10.857, 4.507], [5.327, 7.579, 8.944], [6.228, 8.944, 6.662], [5.999, 11.304, 7.971], [3.344, 8.164, 1.078], [7.938, 5.17, 1.713], [7.926, 0.41, 6.175], [7.602, 9.018, 10.853], [6.486, 2.06, 0.589], [4.682, 1.3, 9.948], [7.621, 0.174, 10.803], [0.443, 0.356, 0.973], [1.379, 5.296, 4.081], [11.058, 7.216, 2.595], [5.396, 9.883, 2.472], [6.886, 5.527, 8.099], [8.538, 9.242, 5.878], [3.601, 0.831, 6.352], [3.531, 3.829, 2.994], [10.761, 0.126, 6.056], [8.368, 2.833, 2.462], [0.685, 10.357, 9.837], [1.402, 9.446, 7.049], [10.041, 0.882, 9.829], [2.387, 2.11, 0.942], [8.737, 4.456, 6.614], [3.291, 3.779, 5.866]], "Te": [[10.763, 8.423, 7.156], [2.521, 9.656, 1.884], [5.102, 3.876, 6.546], [10.192, 2.743, 9.738], [0.456, 1.385, 7.0], [8.15, 7.47, 0.4], [4.389, 8.231, 10.657], [5.85, 11.019, 3.891], [2.859, 5.562, 2.924], [10.856, 9.111, 2.571], [11.178, 6.552, 10.358], [2.39, 5.179, 8.735], [0.642, 1.604, 2.413], [1.557, 0.442, 10.693], [6.347, 2.183, 10.016], [7.827, 7.512, 5.621], [3.34, 3.634, 0.487], [5.492, 7.803, 2.904], [9.33, 0.366, 4.767], [6.694, 4.197, 2.754], [8.99, 10.391, 10.378], [8.189, 1.354, 1.202], [4.534, 8.224, 7.072], [3.463, 1.873, 4.744]], "Ti": [[9.659, 4.199, 1.525], [5.867, 5.732, 9.637], [8.7, 5.244, 8.172], [7.401, 10.446, 7.185], [4.343, 0.6, 8.094], [1.326, 4.511, 6.05], [1.955, 9.291, 5.108], [9.288, 4.003, 4.956], [10.943, 6.291, 4.218], [2.039, 9.639, 8.743]]}}, "run_times": ["melt and quench on the learned potential PET-MAD-S 1.6 (with VASP's single points, to correct its pressure), 6 runs (99 to 102 atoms): 4,192 to 5,807 s each on 4 vCPUs (AMD EPYC, Intel Xeon).", "r²SCAN+rVV10 relaxation in VASP, 6 runs (99 to 102 atoms): 473 to 2,405 s each on 16 vCPUs (AMD EPYC, Intel Xeon).", "r²SCAN response to a field in VASP, 4 runs (99 to 102 atoms): 1,174 to 3,237 s each on 16 vCPUs (AMD EPYC, Intel Xeon).", "r²SCAN+rVV10 force constants in VASP, 4 runs (99 to 102 atoms): 736 to 1,078 s each on 16 vCPUs (AMD EPYC, Intel Xeon).", "r²SCAN+rVV10 elastic constants in VASP, 6 runs (99 to 102 atoms): 793 to 2,273 s each on 16 vCPUs (AMD EPYC, Intel Xeon).", "HSE06 levels in VASP, 4 runs (99 to 102 atoms): 252 to 518 s each on 16 vCPUs (AMD EPYC, Intel Xeon).", "r²SCAN optical spectrum in VASP, 4 runs (99 to 102 atoms): 744 to 1,891 s each on 16 vCPUs (AMD EPYC, Intel Xeon)."]}